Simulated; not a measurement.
{"fragment": "Al(CH3)3", "formula": "AlC3H9", "covered_by": "CH3CH(CH3)O*, 5 in the cell, or 3.6 a nm²", "face": "Al₃Ti(110)", "about": "Part of a network of reactions for the thermal atomic layer deposition of Al3Ti on itself. The slab was cut from the crystal at rev-vdW-DF2's lattice (a = 3.833, c = 8.610 Å), and is 8.1 Å thick, with its lowest 57% of atoms held and Al outermost. In rev-vdW-DF2 it had the lowest surface energy of 23 endings of 9 low-index faces that aren't polar, each in its smallest cell, at chemical potentials midway between those of the film's equilibria with its two neighbouring solids. In rev-vdW-DF2's tests of this slab with Cl, CO and an adatom, a finer k-mesh than the energies' moved an energy of adsorption by up to 0.03 eV (1.9%), a wider cell (where the site was the same) by 0.007 eV (0.5%), and more held layers by 0.07 eV (4.5%), where the percentages are of those energies' mean size.", "method": "Plane-wave PAW DFT in our DFT code. rev-vdW-DF2 made the structures and vibrations, from starts that learned potentials proposed, and r²SCAN+rVV10, optB88-vdW and RPBE are single points on those structures. optB88-vdW is close kin to rev-vdW-DF2, so their agreement shows little. RPBE has no dispersion, so it binds large fragments too weakly, to the slab and to each other. A star marks what is adsorbed. Energies are electronic, with no zero-point energy unless they say so. PET-MAD ran with D3 dispersion. The slab is Al66Ti18, with its lowest 48 atoms held, in a cell of 1.40 nm² by 27.5 Å, with a dipole correction. Its k-mesh is 2×2 shifted for structures and 3×3 shifted for energies, which are extrapolated from a Gaussian smearing of 0.2 eV. Each energy had a search for lower electronic states. rev-vdW-DF2's also tested for a magnet, and the other methods have spin only where it found one. In a bond or a structure the slab's atoms are marked (s) and the layer's (l), and z is from the slab's highest atom under the layer alone. Atoms count as bonded within 1.22 times the sum of their covalent radii plus 0.1 Å, and hollows of different stacking aren't told apart. Wavenumbers are with the slab held still, so by the reduced mass the stretch of a bond to one of its atoms is too low, by up to about half where that atom is much the lighter. The layer is held still too, so the stretch of a heavy atom's bond to one of its light atoms can be several times too low. The layer's copies are spectators, and whatever the equation names is added to them. Every structure has that same count, which stay whole on the slab but are arranged anew, and its energy is taken against the layer alone, as its own search arranged it, which needn't be the lowest way. What is added can squeeze the spectators into the rest of a small cell, which can cost more than on a wide face at this coverage. Only a metal atom that is added, bare or in a complex, may bond to spectators, and not if one of its ligands is their like. Any other bond to one counts as another species, and so as another step. Whether such a layer would form, or last at a process's temperature, isn't tested here.", "the_layer_alone_in_rev-vdW-DF2": {"copies_by_their_bonds": {"O to 2 Al": 5}}, "known_errors": ["Against 9 binding energies of H, O and small molecules on Ru, Rh and Ir, derived from measurements, the mean absolute error was 0.33 eV (29% of the mean size) in rev-vdW-DF2, 0.49 (43%) in r²SCAN+rVV10, 0.33 (29%) in optB88-vdW and 0.29 (25%) in RPBE. In rev-vdW-DF2, all of them were too strong. RPBE's error is mostly that of NH₃ and two alkanes, which it binds too weakly or not at all. In rev-vdW-DF2, 7 differences between them of over 0.2 eV (0.61 on average) were 25% off, and 100% had the right sign. So rev-vdW-DF2 missed our pass mark (0.2 eV and 25%, with differences under 50% off and 85% right in sign). Trends between faces are barely tested. No measured case had a halogen, a precursor or a large ligand, or was on Mo or a compound.", "In all 26 whole reactions that were checked against tabulated enthalpies (of metal halides, carbonyls and RuO₄), all four methods put the way from the gaseous precursor to the film too far uphill, by a mean 1.6 to 1.9 eV a molecule (47% to 57% of the mean size). Their spread doesn't show this error, and how it's shared among the steps is unknown.", "That check is of clean faces. Among spectators only two values were checked, water's binding among O on Ru and CO's barrier to burning among O on Rh (with 0.44 of a layer, against the measured 0.5), and the mean absolute error was 0.18 eV (20% of the mean size) in rev-vdW-DF2, 0.33 (37%) in r²SCAN+rVV10, 0.18 (21%) in optB88-vdW and 0.27 (30%) in RPBE. These are too few for a pass.", "A lower arrangement may exist. A fragment that is no step's reactant has seldom had such a start.", "Of 161 random states and tops on covered faces, a search twice as long from another seed found one lower by over 0.1 eV for 29 (18%), by 1.12 eV at most, and only a higher one for 25. It found one for 1 of the 2 that had none.", "In 14 random cases with no spin in the narrower cells, VASP's r²SCAN+rVV10 gave the saddles' heights over their two ends within 0.008 eV of this program's on average (1.0% of their mean size), and 0.04 eV at worst."], "search": "The learned potential PET-MAD relaxed 56 starts, and then 32 changes to the lowest. The starts brought the free molecule down onto the layer or into a hole in it, or took its poses from the clean face, so a lower form may lie behind a barrier. Some were set aside, as it broke up (5 starts). Another learned potential relaxed the lowest again. DFT relaxed 5 of the proposed structures.", "reaction": "Al(CH3)3(g) → Al(CH3)3*", "its_energy_eV": {"covered": {"rev-vdW-DF2": -0.39, "r²SCAN+rVV10": -0.44, "optB88-vdW": -0.55, "RPBE": 0.32, "range": "0.87 eV, 205% of their mean size (0.16 eV without RPBE)", "signs": "differ, but only by RPBE's"}, "clean": {"rev-vdW-DF2": -0.94, "r²SCAN+rVV10": -1.12, "optB88-vdW": -0.89, "RPBE": -0.05}}, "rise_from_the_clean_face_eV": {"rev-vdW-DF2": 0.55, "r²SCAN+rVV10": 0.68, "optB88-vdW": 0.33, "RPBE": 0.37, "range": "0.35 eV, 73% of their mean size (0.35 eV without RPBE)", "signs": "agree"}, "entrance": {"about": "A rough estimate of what it costs to get through the layer. PET-MAD pressed the molecule through the layer onto the slab and lifted it off in several ways, and DFT relaxed only the highest point of the lowest one or two, with the height of its centre held and springs that keep its bonds from stretching far, which can raise it. A point whose layer then moved by over 0.8 Å is passed over, so the easiest way in may be lower. It lay 2.5 Å from the slab. That is no saddle, it includes any rearranging of the layer, and the factor has no entropy. The layer moved by up to 0.4 Å in that relaxation, so a point further in may lie higher.", "above_the_free_molecule_eV": {"rev-vdW-DF2": 0.19, "r²SCAN+rVV10": 0.0, "optB88-vdW": 0.01, "RPBE": 2.33, "range": "2.33 eV, 368% of their mean size (0.19 eV without RPBE)", "signs": "too near zero to tell"}, "°C": [200, 300, 400], "log10_Boltzmann_factor": {"rev-vdW-DF2": [-2.0, -1.7, -1.4], "r²SCAN+rVV10": [0.0, 0.0, 0.0], "optB88-vdW": [-0.1, 0.0, 0.0], "RPBE": [-24.9, -20.5, -17.5], "range": [24.9, 20.5, 17.5], "range_without_RPBE": [2.0, 1.7, 1.4]}}, "in_rev-vdW-DF2": {"bonded": "it lies clear of the slab", "bonded_on_the_clean_face": "Al to 2 Al and 1 Ti; C to 1 Al (×2)", "bonds_to_the_slab_Å": "none, and the nearest contact is 3.65 Å", "own_bonds_Å": {"Al1–C2": 1.97, "Al1–C6": 1.97, "Al1–C10": 1.97}, "bader_charge_e": -0.01, "bader_charges_e": {"Al1": 2.25, "C2": -0.72, "C6": -0.73, "C10": -0.72}, "work_function_eV": {"the_layer_alone": 2.86, "with_it": 3.0}, "wavenumbers_cm-1": "31 41 48 54 57 76 84 94 108 175 186 189 505 548 558 575 623 631 693 729 734 1182 1183 1185 1395 1397 1402 1404 1406 1408 2917 2922 2922 2977 2985 2985 3004 3007 3009", "to_the_nearest_spectators_Å": ["H7–H(l) 2.40", "H9–H(l) 2.55", "Al1–H(l) 2.60"], "structure_Å": "Al1 0.00 0.00 5.57; C2 -1.77 -0.55 6.25; H3 -1.96 -0.17 7.26; H4 -2.58 -0.17 5.61; H5 -1.89 -1.65 6.27; C6 0.98 -1.19 4.34; H7 1.80 -0.69 3.79; H8 0.31 -1.65 3.59; H9 1.43 -2.02 4.91; C10 0.84 1.63 6.29; H11 1.66 1.37 6.99; H12 1.28 2.26 5.51; H13 0.13 2.25 6.86; H(l) 3.25 1.17 4.22; H(l) 2.93 -3.82 3.92; H(l) -1.39 1.74 4.22"}, "notes": ["Al(CH3)3* is bound differently on the clean face (Al to 2 Al and 1 Ti; C to 1 Al (×2)), so the two faces' values are of unlike states."], "doubts": ["Some of these results are doubtful; see the notes after them."], "notes_on_the_results": {"doubts": ["In rev-vdW-DF2 2 of 5 starts of Al(CH3)3* didn't stay as they were. The lowest of those became Al(CH3)2* + CH3*, 0.29 eV above the given state, which may be short-lived.", "In rev-vdW-DF2 3 of 5 starts of Al(CH3)3* on the clean face didn't stay as they were. The lowest of those became Al(CH3)* + 2 CH3*, 0.27 eV below the given state, which may be short-lived."]}, "run_times": ["a search for a fragment's layers with the learned potential PET-MAD (216 atoms): 9,091 s on 16 vCPUs (AMD EPYC).", "anneals by molecular dynamics, and relaxations with a learned potential, and not DFT (139 atoms): 122 s on one shared H100.", "relaxations with a learned potential, and not DFT, 2 runs (139 to 152 atoms): 2 to 3 s each on one shared H100.", "rev-vdW-DF2 relaxation of a slab in our DFT code, 9 runs (139 to 152 atoms): 114 to 750 s each on 16 vCPUs (AMD EPYC, Intel Xeon).", "rev-vdW-DF2 single point on a slab in our DFT code, with a search for lower electronic states, 6 runs (139 to 152 atoms): 31 to 405 s each on 16 vCPUs (AMD EPYC, Intel Xeon).", "a search for a fragment's poses with the learned potential PET-MAD (97 atoms): 842 s on 16 vCPUs (AMD EPYC).", "a search for a fragment's poses among spectators with the learned potential PET-MAD (152 atoms): 1,537 s on 16 vCPUs (AMD EPYC).", "r²SCAN+rVV10 single point on a slab in our DFT code, with a search for lower electronic states, 4 runs (139 to 152 atoms): 104 to 322 s each on 16 vCPUs (AMD EPYC, Intel Xeon).", "optB88-vdW single point on a slab in our DFT code, with a search for lower electronic states, 4 runs (139 to 152 atoms): 83 to 146 s each on 16 vCPUs (AMD EPYC, Intel Xeon).", "RPBE single point on a slab in our DFT code, with a search for lower electronic states, 4 runs (139 to 152 atoms): 39 to 67 s each on 16 vCPUs (AMD EPYC, Intel Xeon).", "rev-vdW-DF2 force constants of an adsorbate by finite differences in our DFT code, 3 runs (152 atoms): 386 to 1,226 s each on 16 vCPUs (AMD EPYC, Intel Xeon).", "rev-vdW-DF2 relaxation with a molecule's height held in our DFT code, with the learned potential PET-MAD choosing the steps, 2 runs (152 atoms): 150 to 198 s each on 16 vCPUs (Intel Xeon)."]}